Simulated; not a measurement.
{"formula": "Sr4CuSn8", "space_group": "Pmm2", "property": "electric field gradients and quadrupole couplings", "method": {"name": "r²SCAN", "program": "dft", "known_error": "In our tests on 74 crystals, 83 quadrupole couplings of various elements lay typically 10% from the measured ones, and within 25% four times in five, though small ones can be far off."}, "notes": ["The gradients are for atoms at rest. Vzz is the tensor's principal value of largest size. A coupling is the size of eQVzz/h, for the isotope's tabulated quadrupole moment Q (Stone, IAEA, INDC(NDS)-0833, 2021). A site's number counts its element's sites in the structure's order.", "Spin–orbit coupling is left out, which can move the gradients at and beside Sn. In our tests it moved some heavy elements' by next to nothing, and Bi's in Bi₂Se₃ by over half."], "caution": "Some of these results are doubtful; see the notes after them.", "structure": {"cell": {"a": 4.45, "b": 4.412, "c": 20.37}, "sites": [["Sr", "1a", 0, 0, 0], ["Sr", "1b", 0, 0.5, 0.5043], ["Sr", "1c", 0.5, 0, 0.2231], ["Sr", "1d", 0.5, 0.5, 0.7222], ["Cu", "1a", 0, 0, 0.7857], ["Sn", "1a", 0, 0, 0.3657], ["Sn", "1a", 0, 0, 0.6578], ["Sn", "1b", 0, 0.5, 0.1547], ["Sn", "1b", 0, 0.5, 0.8646], ["Sn", "1c", 0.5, 0, 0.573], ["Sn", "1c", 0.5, 0, 0.8615], ["Sn", "1d", 0.5, 0.5, 0.0687], ["Sn", "1d", 0.5, 0.5, 0.3624]], "relaxed_in": "r²SCAN", "starting_structure": "a calculated one from the Alexandria database"}, "values": {"sites": {"Sr1": {"Vzz_1e21_V_per_m2": -1.53, "asymmetry": 0.13, "isotope": "87Sr", "quadrupole_coupling_size_MHz": 11.3, "highest_NQR_line_MHz": 1.88}, "Sr2": {"Vzz_1e21_V_per_m2": 1.59, "asymmetry": 0.22, "isotope": "87Sr", "quadrupole_coupling_size_MHz": 11.7, "highest_NQR_line_MHz": 1.94}, "Sr3": {"Vzz_1e21_V_per_m2": 1.44, "asymmetry": 0.25, "isotope": "87Sr", "quadrupole_coupling_size_MHz": 10.6, "highest_NQR_line_MHz": 1.77}, "Sr4": {"Vzz_1e21_V_per_m2": -1.71, "asymmetry": 0.82, "isotope": "87Sr", "quadrupole_coupling_size_MHz": 12.6, "highest_NQR_line_MHz": 1.98}, "Cu": {"Vzz_1e21_V_per_m2": -1.53, "asymmetry": 0.24, "Vzz_axis": "along c (towards a neighbouring Sn)", "isotope": "63Cu", "quadrupole_coupling_size_MHz": 8.15, "highest_NQR_line_MHz": 4.11}, "Sn1": {"Vzz_1e21_V_per_m2": -15.4, "asymmetry": 0.06}, "Sn2": {"Vzz_1e21_V_per_m2": 1.7, "asymmetry": 0.6}, "Sn3": {"Vzz_1e21_V_per_m2": -2.23, "asymmetry": 0.7}, "Sn4": {"Vzz_1e21_V_per_m2": -20.4, "asymmetry": 0.55}, "Sn5": {"Vzz_1e21_V_per_m2": 3.55, "asymmetry": 0.41}, "Sn6": {"Vzz_1e21_V_per_m2": -19.1, "asymmetry": 0.59}, "Sn7": {"Vzz_1e21_V_per_m2": -2.59, "asymmetry": 0.72}, "Sn8": {"Vzz_1e21_V_per_m2": -15.1, "asymmetry": 0.05}}}, "ground_state": {"method": "r²SCAN", "program": "dft", "energy_above_hull_meV_per_atom": 116, "magnetic_order": "none"}, "notes_on_the_results": {"notes": ["At Cu, a coarser mesh of k-points changes the gradient by 7%.", "By Löwdin's projections, Cu's d orbitals hold 9.74 electrons, and dxy + dx²−y² − (dxz + dyz)/2 − dz² is −0.02, with z along the axis of Vzz. These counts move charge from anions to cations, so they compare only between sites with like neighbours, and to about 0.03 electron. A positive imbalance makes Vzz more positive, but uneven p orbitals, which aren't counted, often outweigh it.", "At Sr1, Sr2, Sr3, Sr4, Sn1, Sn2, Sn3, Sn4, Sn5, Sn6, Sn7 and Sn8, a coarser mesh of k-points may change the gradient by up to a quarter, or by 0.04 × 10²¹ V/m² where it is small.", "Where the asymmetry is near 1, Vzz's sign and axis say little."]}, "run_times": {"this_property": ["r²SCAN single point with electric field gradients, 2 runs (13 atoms): 23 s (448 k-points) and 47 s (216 k-points) on 16 vCPUs.", "r²SCAN single point (13 atoms, 216 k-points): 39 s on 16 vCPUs (Intel Xeon).", "Together these used 29 vCPU-minutes."]}}